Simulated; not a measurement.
{"formula": "BaGaSnH", "space_group": "P3m1", "property": "doping limits", "method": {"name": "r²SCAN supercells of the charged native defects, at one k-point, relaxed in VASP, given their energies by single points in our DFT code, corrected for their size, and set against HSE06's band edges", "program": "VASP 6.6.1 for the supercells' structures, with our DFT code for their energies, our DFT code for the band edges and the permittivity, and pydefect 0.10.1 for the correction", "known_error": "Where two crystals' limits differed by 0.75 eV or more, the one with the lower value had reached the higher measured carrier density in 26 of 26 p-type pairs, mostly against three oxides, and 36 of 47 n-type ones, and in wide gaps the limits can be too hopeful by 0.7 eV or more. Those tests had VASP's energies for the supercells, and not our DFT code's. The cells weren't relaxed again in our DFT code, which would usually change the energies only slightly."}, "notes": ["A limit is the Fermi level at which the first of these native defects costs nothing, and says nothing of whether a dopant dissolves or is shallow.", "The remaining notes are on the crystal's structure and ground state.", "With spin–orbit coupling a gap in r²SCAN is usually too narrow, so it needn't be nearer the real one than the gap without."], "structure": {"cell": {"a": 4.561, "c": 5.387}, "sites": [["Ba", "1a", 0, 0, 0], ["Ga", "1b", "1/3", "2/3", 0.4172], ["Sn", "1c", "2/3", "1/3", 0.5419], ["H", "1b", "1/3", "2/3", 0.0985]], "relaxed_in": "r²SCAN", "starting_structure": "a calculated one from the Materials Project"}, "values": {"host_band_gap_eV": 0.82, "p_type_limit_above_valence_band_eV": 0.19, "n_type_limit_below_conduction_band_eV": 0.04, "growth_for_these_limits": "the one that needs the least gas"}, "ground_state": {"method": "r²SCAN", "program": "our DFT code", "energy_above_hull_meV_per_atom": 0, "magnetic_order": "none"}, "notes_on_the_results": {"notes": ["The limits are from vacancies of Ba, Ga, Sn and H; interstitial Ba, Ga, Sn and H; the antisites H on Sn, Sn on Ba, Sn on Ga, Ba on H, Ba on Sn, Ga on H, Ga on Ba, H on Ba, H on Ga, Sn on H and Ga on Sn. Net charges are in brackets, with any spin. With its electrons paired, each is taken at its usual charges, or, if it has none, at growing charges of both signs, up to one that is too great for it, and beyond 4 only as far as its ions' full charges lead. Unpaired electrons are tried where one of those states has a level for them. A listed state needn't be the defect's stable one anywhere in the gap, and at a high charge may include carriers that the host traps beside it. The supercell has 48 atoms, and its images lie 10.6 Å apart. There, at one mean-value k-point, away from Γ, VASP relaxed 112 defect structures with PBEsol, and then, with r²SCAN, each defect's best at each charge that it held. A relaxation stops, often at its first step in the second functional, once it is predicted to gain under 4 meV more in the first or 8 meV in the second, and that gain is counted. One that runs out of steps may have up to 50 meV left. The size correction (after Kumagai and Oba) uses a static permittivity of 16 to 22 by axis. Across a direct gap of only 0.55 eV that permittivity may be too large, and so the correction too small.", "Aligned by the mean electrostatic potential, HSE06's valence-band top lies 0.12 eV below r²SCAN's, and its conduction-band bottom 0.20 eV above r²SCAN's, whose gap is 0.50 eV with the supercell's settings. These values leave out spin–orbit coupling, which narrows the ground state's gap by 0.13 eV. The chemical potentials are bounded by the crystal's competing phases, calculated in our DFT code with r²SCAN at 0 K, and by H₂ at 1000 K and 1 bar, with free energies from CODATA and the NIST-JANAF tables. Any lower form of its own formula is ignored.", "The formation energies and limits are from single points in our DFT code with r²SCAN, at the same k-point, on the structures that VASP relaxed in that functional. The elements' energies are our DFT code's too, as the chemical potentials are. The structures, the spins and the orbitals that decide which states count are VASP's. So are r²SCAN's own gap and band edges above. For H on Sn (2+, spin 1/2) our DFT code didn't reach VASP's electronic state, so the energy is VASP's, plus the two codes' difference at that defect's nearest other charge, if it has one.", "p-type limit: 0.19 eV, counted from the valence-band top into the gap. With the Fermi level there, the H vacancy (+) costs nothing. By HSE06's edges that is too near the edge to tell whether p-type doping is hindered. This is with chemical potentials, counted from the elements at 0 K, of −1.36 eV for Ba, −0.30 eV for Ga, −0.36 eV for Sn and −0.48 eV for H, in equilibrium with solid BaSn₂ from the Materials Project, solid BaGa₄ from the Materials Project and solid BaGaSn (structure by analogy). By these energies the crystal can't form from H₂ at 1000 K and 1 bar (−0.71 eV for H), so the growth that needs the least of that gas is taken, whether or not it is the best. For p-type doping it is usually the worst. The limit depends on how stable solid BaGaSn really is, for which only a predicted structure was used.", "In that growth, with the Fermi level at the valence-band top, the formation energies, in the order in which the donors would pin it, are −0.19 eV for the H vacancy (+), 0.39 eV for interstitial H (+), 0.42 eV for Sn on Ga (+), 0.95 eV for Ga on H (2+), 1.66 eV for Ga on H (3+, spin 1/2), 2.50 eV for Ga on H (4+), 1.88 eV for interstitial Ga (3+), 2.61 eV for interstitial Sn (4+), 3.57 eV for interstitial Sn (5+, spin 1/2), 2.21 eV for H on Sn (3+), 2.97 eV for the Sn vacancy (4+), 2.61 eV for Ba on H (3+), 2.69 eV for interstitial Sn (3+, spin 1/2), 2.70 eV for the Sn vacancy (3+, spin 1/2), 6.13 eV for Ba on Sn (6+), 2.05 eV for interstitial Ga (2+, spin 1/2), 5.24 eV for Ba on Sn (5+, spin 1/2), 2.13 eV for H on Sn (2+, spin 1/2), 2.15 eV for the Sn vacancy (2+), 4.51 eV for Ba on Sn (4+), 2.73 eV for interstitial Sn (2+), 4.20 eV for Ba on Sn (3+, spin 1/2), 4.21 eV for interstitial Ba (3+, spin 1/2), 2.88 eV for Ba on H (2+, spin 1/2), 1.75 eV for Ga on H (+, spin 1/2), 3.73 eV for Sn on Ba (2+), 4.02 eV for Ba on Sn (2+, spin 1), 4.05 eV for interstitial Ba (2+), 2.14 eV for the Sn vacancy (+, spin 1/2), 2.26 eV for interstitial Ga (+), 3.08 eV for Ga on Ba (+), 3.15 eV for Sn on Ba (+, spin 1/2), 3.65 eV for Ba on Sn (+, spin 1/2) and 4.42 eV for Ba on H (+). Where a defect costs more at a greater charge, by these energies it never takes that charge with the Fermi level in the gap. Around the H vacancy (+), its nearest Ga (at first 1.72 Å away) moves about 0.2 Å outwards.", "n-type limit: 0.04 eV, counted from the conduction-band bottom into the gap. With the Fermi level there, the H vacancy (−) costs nothing. By HSE06's edges that is too near the edge to tell whether n-type doping is hindered. This is with chemical potentials, counted from the elements at 0 K, of −1.23 eV for Ba, −0.33 eV for Ga, −0.46 eV for Sn and −0.48 eV for H, in equilibrium with solid BaGa₄ from the Materials Project, solid BaGaSn (structure by analogy) and solid BaSn from the Materials Project. By these energies the crystal can't form from H₂ at 1000 K and 1 bar (−0.71 eV for H), so the growth that needs the least of that gas is taken, whether or not it is the best. For p-type doping it is usually the worst. The limit depends on how stable solid BaGaSn really is, for which only a predicted structure was used.", "In that growth, with the Fermi level at the conduction-band bottom, the formation energies, in the order in which the acceptors would pin it, are −0.04 eV for the H vacancy (−), 0.04 eV for Ga on Sn (−), 1.16 eV for the Ga vacancy (3−), 2.12 eV for the Sn vacancy (4−), 1.30 eV for the Ga vacancy (2−, spin 1/2), 1.43 eV for H on Ga (2−), 1.48 eV for the Sn vacancy (2−), 1.71 eV for the Ba vacancy (2−), 1.15 eV for interstitial H (−), 1.71 eV for the Sn vacancy (−, spin 1/2), 2.00 eV for H on Ga (−, spin 1/2), 2.42 eV for H on Ba (−), 4.88 eV for interstitial Sn (2−), 2.54 eV for Ga on Ba (−), 4.18 eV for Sn on H (−) and 4.34 eV for interstitial Sn (−, spin 1/2). Where a defect costs more at a greater charge, by these energies it never takes that charge with the Fermi level in the gap. Around the H vacancy (−), its nearest Ga (at first 1.72 Å away) moves about 0.4 Å inwards.", "Sn on Ba (4+) and Sn on Ba (3+) are left out, since each doesn't hold that charge here, and takes electrons from the valence band or from distant atoms. The Sn vacancy (3−), interstitial Sn (4−), interstitial Sn (3−), Sn on H (3−), Sn on H (2−), Sn on Ba (2−), Sn on Ba (−), Ba on H (−), Ba on Sn (2−), Ba on Sn (−), Ga on H (2−) and Ga on H (−) are left out, since each doesn't hold that charge here, and gives electrons to the conduction band or to distant atoms. Whether a defect holds a charge was tested only in PBEsol or r²SCAN, so a state that is left out might be held with the Fermi level between r²SCAN's band edge and HSE06's. The n-type limit lies beyond r²SCAN's own band edge, so such a state could pin the Fermi level sooner. A hole or an electron in a wide orbital that is made of a band's own states is taken to move with that band's edge from r²SCAN to HSE06. The formation energies above include that change, which is 0.12 eV for the Sn vacancy (3+, spin 1/2), 0.12 eV for interstitial Sn (5+, spin 1/2), 0.24 eV for Sn on Ba (2+), 0.12 eV for Sn on Ba (+, spin 1/2), 0.40 eV for Ba on H (+), 0.12 eV for Ba on Sn (2+, spin 1), 0.24 eV for Ba on Sn (6+), 0.12 eV for Ba on Sn (5+, spin 1/2), 0.24 eV for Ga on H (4+), 0.12 eV for Ga on H (3+, spin 1/2), 0.20 eV for Ga on H (+, spin 1/2), 0.40 eV for interstitial Sn (2−), 0.12 eV for H on Ga (−, spin 1/2) and 0.40 eV for Sn on H (−).", "The remaining notes are on the crystal's structure and ground state.", "At its size, the gap in r²SCAN is typically 20 to 40% too narrow, by our tests, and can be under half the real one."]}, "run_times": {"this_property": ["Our DFT code, r²SCAN single point (4 atoms, 5×5×5 k-mesh): 6 s on 4 vCPUs (Intel Xeon).", "Our DFT code, HSE06 single point (4 atoms, 144 k-points): 18 s on 16 vCPUs (Intel Xeon).", "Our DFT code, r²SCAN single point with band energies (4 atoms, 243 k-points, bands at 4 k-points): 8 s on 4 vCPUs (Intel Xeon).", "Our DFT code, r²SCAN DFPT Γ-point phonons, permittivity and Born charges with their ground state (4 atoms, 448 k-points, 1,183-point k-mesh for the density and further k-points of its own for the field's response): 34 s on 16 vCPUs (AMD EPYC).", "pydefect, finite-size charge corrections, 166 runs: 2 to 4 s each on 4 vCPUs, summing to 6.6 min.", "Our DFT code, r²SCAN single point, 51 runs (1 k-point): from 17 s (47 atoms, charged cell) to 73 s (47 atoms, spin-polarised, charged cell) on 4 vCPUs (Intel Xeon), summing to 27 min.", "Its runs, timed or not, include those on the perfect crystal, and any on an element, but not those behind its hull of competing phases."]}}